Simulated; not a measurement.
{"formula": "Cu2MgSnSe4", "space_group": "I-4", "property": "point defect", "of": {"defect": "Sn on Mg's site"}, "method": {"name": "HSE06 supercell at one k-point, with the atoms held where r²SCAN left them after a search in PBEsol, and corrected for its size", "program": "VASP 6.6.1, with our DFT code for the band gap and the permittivities, our DFT code for the step to the valence-band top, and pydefect 0.10.1 for the correction", "known_error": "This sort of defect wasn't checked systematically, but donors' levels deeper than 0.1 eV were 0.3 eV from measured ones on average, and anion vacancies' 0.5 eV. Any check of this hybrid's levels against measurement, here or in the notes, used r²SCAN's step from the supercell's highest filled level to the valence-band top. None was repeated with the hybrid's own step, which is used here. That step is calculated in our DFT code, and is taken to be the same in VASP."}, "notes": ["Only the nearest neighbours are listed, so longer bonds may be left out.", "The remaining notes are on the crystal's structure and ground state.", "r²SCAN puts Cu's and Ag's filled d levels too high, so such a compound's gap is typically 0.6 to 1.1 eV too narrow, and can close."], "caution": "Some of these results are doubtful; see the notes after them.", "structure": {"cell": {"a": 5.754, "c": 11.597}, "sites": [["Cu", "2a", 0, 0, 0], ["Cu", "2c", 0, 0.5, 0.25], ["Mg", "2b", 0, 0, 0.5], ["Sn", "2d", 0, 0.5, 0.75], ["Se", "8g", 0.2267, 0.25, 0.1239]], "relaxed_in": "r²SCAN", "starting_structure": "a calculated one from the Open Quantum Materials Database"}, "values": {"host_band_gap_eV": 0.97, "stable_charges": [2, 1, 0], "further_charges_may_be_stable": true, "transition_levels": [{"charges": "+2/+1", "above_valence_band_eV": 0.51, "below_conduction_band_eV": 0.46}, {"charges": "+1/0", "above_valence_band_eV": 0.75, "below_conduction_band_eV": 0.22}]}, "ground_state": {"method": "r²SCAN", "program": "our DFT code", "energy_above_hull_meV_per_atom": 21, "magnetic_order": "none"}, "notes_on_the_results": {"notes": ["Charges from +2 to 0 were calculated, in a supercell of 48 atoms whose images lie 10.8 Å apart. There, at one mean-value k-point, away from Γ, VASP relaxed ten defect structures with PBEsol, and then, with r²SCAN, the best at each charge that the defect held. A relaxation stops, often at its first step in the second functional, once it is predicted to gain under 4 meV more in the first or 8 meV in the second, and that gain is counted. One that runs out of steps may have up to 50 meV left. The size correction (after Kumagai and Oba) uses a static permittivity of 12.0 to 12.1 by axis, from our DFT code's perturbation theory with r²SCAN. That functional gives this crystal a direct gap of only 0.27 eV, so the permittivity is a rough one, from a coarse k-mesh that avoids the points of high symmetry.", "VASP then ran HSE06 on three of the defect's structures and on the perfect cell, with the atoms held. Those are the states that were stable in r²SCAN or might become so, and the hybrid hasn't tested any other charge. The valence-band top is the perfect cell's highest level, moved by HSE06's own step from its k-point to the true top, and the gap of 1.0 eV is HSE06's by our DFT code. These values leave out spin–orbit coupling, which narrows the ground state's gap by 0.03 eV. The step from the perfect cell's highest filled level to the valence-band top is 0.28 eV, by two HSE06 runs in our DFT code on r²SCAN's structures: the perfect supercell at its one k-point, and the crystal's own cell on a k-mesh. Having only one k-point shifts that level, usually downwards through the exact exchange, and counting the step from it cancels that error.", "As the Fermi level rises through the gap, the defect's charge goes from +2 to +1, then 0. (+2/+1) lies 0.51 eV above the valence-band top and 0.46 eV below the conduction-band bottom. (+1/0) lies 0.75 eV above the valence-band top and 0.22 eV below the conduction-band bottom. No negative state was found to be stable in the gap.", "Counting from the valence-band top, the study from r²SCAN's energies, in the same gap, has (+2/+1) at 0.59 eV; (+1/0) at 0.86 eV.", "At a charge of +2, it has 4 Se at 2.62 Å, where Mg had 4 Se at 2.57 Å. At a charge of +1, with one unpaired electron and 80% of the atoms' spin on one Sn and four Se, it has 4 Se at 2.75 Å, where Mg had 4 Se at 2.57 Å. At a charge of 0, it has 4 Se at 2.82 to 2.89 Å, where Mg had 4 Se at 2.57 Å, and lies 0.6 Å off the site.", "No run was made at a negative charge, since the search stops where PBEsol shows no level of the defect's own for more electrons, so such a state isn't ruled out. Not every starting structure settled in the search for a distortion that traps an electron at a charge of +2, so a lower state at a charge of +1 may have been missed."]}, "run_times": {"this_property": ["Our DFT code, r²SCAN single point (8 atoms, 4×4×4 k-mesh): 11 s on 4 vCPUs (AMD EPYC).", "Our DFT code, HSE06 single point with band energies, 2 runs (8 atoms, 75 k-points): 57 s (bands at 1 k-point) and 78 s (bands at 3 k-points) on 16 vCPUs (AMD EPYC).", "Our DFT code, HSE06 single point (8 atoms, 75 k-points): 39 s on 16 vCPUs (AMD EPYC).", "Our DFT code, r²SCAN single point with band energies (8 atoms, 5×5×5 k-mesh, bands at 4 k-points): 13 s on 4 vCPUs (AMD EPYC).", "Our DFT code, r²SCAN DFPT permittivity and Born charges with their ground state (8 atoms, 4×4×4 k-mesh): 3.1 min on 16 vCPUs (AMD EPYC).", "Our DFT code, r²SCAN DFPT Γ-point phonons with their ground state (8 atoms, 4×4×4 k-mesh): 12 min on 16 vCPUs (AMD EPYC).", "pydefect, finite-size charge corrections, 10 runs: 2 to 3 s each on 4 vCPUs, summing to 21 s.", "Our DFT code, HSE06 single point of the perfect supercell for the step to the valence-band top (48 atoms, 1 k-point): 30 s on 16 vCPUs (Intel Xeon).", "Our DFT code, HSE06 single point with band edges for the step to the valence-band top (8 atoms, 125 k-points): 35 s on 16 vCPUs (Intel Xeon).", "Its runs, timed or not, include those on the perfect crystal, and the semilocal search for the defect's structures."]}}